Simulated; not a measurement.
{"formula": "YMg5Au6", "space_group": "P2/m", "property": "orbital make-up of the electronic states", "method": {"name": "r²SCAN, with Löwdin's projections of the states", "program": "our DFT code", "known_error": "In our tests on 61 crystals, our DFT code and VASP agreed within 0.05 eV on a centre and 1 point on a share nine times in ten, but another choice of orbitals often changes a share by 10 to 60% of itself, and typically moves a centre by 0.1 eV, or by 0.3 for an early metal's d and 0.7 for a metal's p."}, "notes": ["Our DFT code projects the states on free atoms' orbitals, made orthogonal by Löwdin's method, and our own script averages over energy, so counts and shares are approximate.", "A shell's centre is the mean energy of the middle 80% of its filled states, over all its element's atoms, and its marks are the means around their 10% and 90% points. Its count includes its share of the bonds, so a formally empty shell has one too.", "Energies are from the Fermi level, and states are counted down to −12 eV, or −17 for Y 4d. A shell may have gaps between its marks, so its centre is a mean and needn't be a level. Weight in a distant band can pull a mark far out, and the centre too.", "Densities of states are of both spins, and are converged to about 5%, except beside narrow peaks and in dips. Those at the Fermi level are averaged over about 0.1 eV, so beside a steep edge they take in its tail.", "The d shell of Y is wide enough to take in part of the neighbours' states, so its weight in the filled states and at the Fermi level can be too high.", "These states are calculated without spin–orbit coupling, which would split Au 5d."], "caution": "Some of these results are doubtful; see the notes after them.", "values": {"filled_shells": {"Y 4d": {"electrons_per_atom": 2.5, "centre_eV": -2.95, "lower_mark_eV": -6.1, "upper_mark_eV": -0.3}, "Au 5d": {"electrons_per_atom": 9.8, "centre_eV": -5.04, "lower_mark_eV": -6.0, "upper_mark_eV": -3.9}}, "states_at_the_fermi_level_per_eV_per_atom": 0.32, "mean_states_per_eV_per_atom_in_ranges_from_the_fermi_level": {"−1.5 to 0 eV": 0.31, "−0.3 to 0 eV": 0.31, "0 to 0.3 eV": 0.34, "0 to 1.5 eV": 0.35}, "shares_at_the_fermi_level_percent": {"Y 4d": 23, "Au 5d": 8, "the rest": 69}, "states_at_the_fermi_level_per_eV_per_atom_of_its_element": {"Y 4d": 0.87, "Au 5d": 0.054}}, "structure": {"cell": {"a": 4.723, "b": 6.715, "c": 7.426, "beta": 108.32}, "sites": [["Y", "1a", 0, 0, 0], ["Mg", "1b", 0, 0.5, 0], ["Mg", "2m", 0.3281, 0, 0.6585], ["Mg", "2n", 0.3353, 0.5, 0.6745], ["Au", "2j", 0.5, 0.2641, 0], ["Au", "4o", 0.1742, 0.2621, 0.3434]], "relaxed_in": "r²SCAN", "starting_structure": "a calculated one from the Alexandria database"}, "ground_state": {"method": "r²SCAN", "program": "our DFT code", "energy_above_hull_meV_per_atom": 28, "magnetic_order": "none"}, "notes_on_the_results": {"notes": ["Within 1.5 eV of the Fermi level the density of states, per eV and atom and averaged over about 0.1 eV, is highest (0.41) at +1.25 eV. Within 1.5 eV of the Fermi level it is lowest (0.25) at the lower end of that range.", "The rest of the states lies in shells that aren't named, such as most elements' outer s, or in no orbital, as between the atoms. At the Fermi level it is so large that the named shells are a poor description. Most metals' empty p shells aren't projected on, so their neighbours' counts and shares take in part of that weight.", "The remaining notes are on the crystal's structure and ground state.", "The crystal's structure is within 0.1 Å of space group Cmmm."]}, "run_times": {"this_property": ["Our DFT code, r²SCAN single point with density of states (12 atoms, 240 k-points, 1,500-point k-mesh for the density of states): 37 s on 16 vCPUs (AMD EPYC)."]}}